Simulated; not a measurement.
{"formula": "C2H8B2F6LiNO", "space_group": "Cmcm", "property": "band gap", "method": {"name": "HSE06, without phonons or spin–orbit coupling, but for the values that name the coupling", "program": "dft"}, "structure": {"cell": {"a": 8.963, "b": 11.374, "c": 7.402}, "sites": [["Li", "4a", 0, 0, 0], ["B", "8g", 0.1478, 0.1831, 0.25], ["C", "8f", 0, 0.3382, 0.087], ["O", "4c", 0, 0.9167, 0.25], ["N", "4c", 0, 0.2607, 0.25], ["H", "8f", 0, 0.2845, 0.5342], ["H", "8g", 0.0859, 0.8648, 0.25], ["H", "16h", 0.0998, 0.3928, 0.0886], ["F", "8g", 0.2286, 0.7571, 0.25], ["F", "16h", 0.1508, 0.1126, 0.0953]], "relaxed_in": "r²SCAN+rVV10", "starting_structure": "a measured one from the Crystallography Open Database"}, "values": {"band_gap_eV": 9.01, "gap_type": "direct", "valence_top_at": "Γ", "conduction_bottom_at": "Γ", "least_direct_gap_eV": 9.01, "band_gap_with_spin_orbit_eV": 9.01}, "ground_state": {"method": "r²SCAN+rVV10", "program": "dft", "energy_above_hull_meV_per_atom": 86, "band_gap_eV": 7.79, "magnetic_order": "none"}, "notes_on_the_results": {"notes": ["Spin–orbit coupling doesn't change the gap in r²SCAN on this structure, and so is taken not to change HSE06's."], "on_the_method": {"known_error": "In our tests on 19 crystals other than halides to which it gave over 6 eV, HSE06 missed the measured gap, mostly an edge of absorption, by 0.65 eV on average, and was usually too narrow."}}, "run_times": {"this_property": ["HSE06 single point with band energies (42 atoms, 3×3×3 k-mesh, bands at 5 k-points): 28 s on 16 vCPUs (AMD EPYC).", "r²SCAN single point (42 atoms, 36 k-points): 16 s on 4 vCPUs (AMD EPYC).", "r²SCAN single point (42 atoms, 5×5×5 k-mesh): 11 s on 16 vCPUs (AMD EPYC).", "r²SCAN single point with band energies (42 atoms, 36 k-points, bands at 56 k-points): 15 s on 16 vCPUs (Intel Xeon).", "r²SCAN single point with band energies (42 atoms, 36 k-points, bands at 4 k-points): 13 s on 4 vCPUs (AMD EPYC).", "r²SCAN+SOC single point with band energies (42 atoms, 36 k-points, with a search for the band edges over many further k-points): 33 s on 16 vCPUs (Intel Xeon).", "Together these used 25 vCPU-minutes.", "Of these, the runs added for a study of the band edges with spin–orbit coupling (methods run: r²SCAN, r²SCAN+SOC) used 18 vCPU-minutes.", "A calculation may also rest on runs that weren't added for it."]}}